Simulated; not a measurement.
{"series": "Responses to fields and strains: Fluorite oxides with 2 Se on anion sites, in a cell of 32 formula units, stress-free", "what_changes": "the host", "about": "These values are gathered from the members' own records, and the series may have further members that aren't given here. A pair of members is compared in the methods that have both. The methods disagree on it if two put it in opposite orders, each by more than any stated margin, and it's otherwise too close to tell if one is within that margin. Signs are counted likewise. A percentage is null where the mean size is within the margin. Agreement between methods doesn't show that they're right.", "quantities": [{"quantity": "the polar phase's mean static permittivity", "methods_and_checks": ["DFT, for one domain at 0 K, from structures that the learned potential PET-MAD proposed. Each functional has its own relaxations. Against measurements, the static permittivity of stress-free cells in r²SCAN+rVV10 had errors of −31 to +145% (8 values) in HfO2 and its alloys and −11 to +27% (6 values) in ZrO2 and its alloys."], "members": [{"member": "Hf0.5Zr0.5O2", "r²SCAN+rVV10": 25.2, "r²SCAN": 26.1, "PBEsol": 26.7, "LDA": 25.0, "HSE06": 25.1}, {"member": "HfO2", "r²SCAN+rVV10": 23.4, "r²SCAN": 24.0, "PBEsol": 24.6, "LDA": 23.6, "HSE06": 22.9}, {"member": "ZrO2", "r²SCAN+rVV10": 27.9, "r²SCAN": 28.7, "PBEsol": 29.2, "LDA": 27.7, "HSE06": 27.3}], "agreement": {"margin": 0.3, "all methods": {"on_each_member's_sign": {"agree": 3, "disagree": 0}, "on_each_pair's_order": {"agree": 3, "disagree": 0}}, "r²SCAN against r²SCAN+rVV10": {"on_each_member's_sign": {"agree": 3, "disagree": 0}, "on_each_pair's_order": {"agree": 3, "disagree": 0}, "mean_difference": 0.767, "mean_absolute_difference_as_percent_of_the_mean_size": 3.0, "mean_absolute_difference_in_changes_between_members_as_percent_of_their_mean_size": 6.7}, "PBEsol against r²SCAN+rVV10": {"on_each_member's_sign": {"agree": 3, "disagree": 0}, "on_each_pair's_order": {"agree": 3, "disagree": 0}, "mean_difference": 1.33, "mean_absolute_difference_as_percent_of_the_mean_size": 5.2, "mean_absolute_difference_in_changes_between_members_as_percent_of_their_mean_size": 6.7}, "LDA against r²SCAN+rVV10": {"on_each_member's_sign": {"agree": 3, "disagree": 0}, "on_each_pair's_order": {"agree": 3, "disagree": 0}, "mean_difference": -0.0667, "mean_absolute_difference_as_percent_of_the_mean_size": 0.8, "mean_absolute_difference_in_changes_between_members_as_percent_of_their_mean_size": 8.9}, "HSE06 against r²SCAN+rVV10": {"on_each_member's_sign": {"agree": 3, "disagree": 0}, "on_each_pair's_order": {"agree": 3, "disagree": 0}, "mean_difference": -0.4, "mean_absolute_difference_as_percent_of_the_mean_size": 1.6, "mean_absolute_difference_in_changes_between_members_as_percent_of_their_mean_size": 11.1}}}, {"quantity": "the polar phase's e33, in C/m²", "methods_and_checks": ["DFT, for one domain at 0 K, from structures that the learned potential PET-MAD proposed. Each functional has its own relaxations. Signs are for an axis along the polarisation, as counted from the fluorite structure. This quantity wasn't checked against measurements in HfO2 or ZrO2."], "members": [{"member": "Hf0.5Zr0.5O2", "r²SCAN+rVV10": -1.67, "r²SCAN": -1.52, "PBEsol": -1.62, "LDA": -1.83, "HSE06": -1.48}, {"member": "HfO2", "r²SCAN+rVV10": -1.64, "r²SCAN": -1.42, "PBEsol": -1.49, "LDA": -1.79, "HSE06": -1.4}, {"member": "ZrO2", "r²SCAN+rVV10": -1.87, "r²SCAN": -1.61, "PBEsol": -1.73, "LDA": -2.2, "HSE06": -1.5}], "agreement": {"margin": 0.015, "all methods": {"on_each_member's_sign": {"agree": 3, "disagree": 0}, "on_each_pair's_order": {"agree": 3, "disagree": 0}}, "r²SCAN against r²SCAN+rVV10": {"on_each_member's_sign": {"agree": 3, "disagree": 0}, "on_each_pair's_order": {"agree": 3, "disagree": 0}, "mean_difference": 0.21, "mean_absolute_difference_as_percent_of_the_mean_size": 12.2, "mean_absolute_difference_in_changes_between_members_as_percent_of_their_mean_size": 47.8}, "PBEsol against r²SCAN+rVV10": {"on_each_member's_sign": {"agree": 3, "disagree": 0}, "on_each_pair's_order": {"agree": 3, "disagree": 0}, "mean_difference": 0.113, "mean_absolute_difference_as_percent_of_the_mean_size": 6.6, "mean_absolute_difference_in_changes_between_members_as_percent_of_their_mean_size": 43.5}, "LDA against r²SCAN+rVV10": {"on_each_member's_sign": {"agree": 3, "disagree": 0}, "on_each_pair's_order": {"agree": 3, "disagree": 0}, "mean_difference": -0.213, "mean_absolute_difference_as_percent_of_the_mean_size": 12.4, "mean_absolute_difference_in_changes_between_members_as_percent_of_their_mean_size": 78.3}, "HSE06 against r²SCAN+rVV10": {"on_each_member's_sign": {"agree": 3, "disagree": 0}, "on_each_pair's_order": {"agree": 3, "disagree": 0}, "mean_difference": 0.267, "mean_absolute_difference_as_percent_of_the_mean_size": 15.4, "mean_absolute_difference_in_changes_between_members_as_percent_of_their_mean_size": 78.3}}}, {"quantity": "the polar phase's d33 with its plane clamped, in pm/V", "methods_and_checks": ["DFT, for one domain at 0 K, from structures that the learned potential PET-MAD proposed. Each functional has its own relaxations. Signs are for an axis along the polarisation, as counted from the fluorite structure. This quantity wasn't checked against measurements in HfO2 or ZrO2."], "members": [{"member": "Hf0.5Zr0.5O2", "r²SCAN+rVV10": -5.07, "r²SCAN": -4.64, "PBEsol": -5.3, "LDA": -5.71, "HSE06": -4.33}, {"member": "HfO2", "r²SCAN+rVV10": -4.74, "r²SCAN": -4.03, "PBEsol": -4.49, "LDA": -5.47, "HSE06": -3.87}, {"member": "ZrO2", "r²SCAN+rVV10": -6.0, "r²SCAN": -5.05, "PBEsol": -5.8, "LDA": -7.68, "HSE06": -4.43}], "agreement": {"margin": 0.05, "all methods": {"on_each_member's_sign": {"agree": 3, "disagree": 0}, "on_each_pair's_order": {"agree": 3, "disagree": 0}}, "r²SCAN against r²SCAN+rVV10": {"on_each_member's_sign": {"agree": 3, "disagree": 0}, "on_each_pair's_order": {"agree": 3, "disagree": 0}, "mean_difference": 0.697, "mean_absolute_difference_as_percent_of_the_mean_size": 13.2, "mean_absolute_difference_in_changes_between_members_as_percent_of_their_mean_size": 41.3}, "PBEsol against r²SCAN+rVV10": {"on_each_member's_sign": {"agree": 3, "disagree": 0}, "on_each_pair's_order": {"agree": 3, "disagree": 0}, "mean_difference": 0.0733, "mean_absolute_difference_as_percent_of_the_mean_size": 4.3, "mean_absolute_difference_in_changes_between_members_as_percent_of_their_mean_size": 38.1}, "LDA against r²SCAN+rVV10": {"on_each_member's_sign": {"agree": 3, "disagree": 0}, "on_each_pair's_order": {"agree": 3, "disagree": 0}, "mean_difference": -1.02, "mean_absolute_difference_as_percent_of_the_mean_size": 19.3, "mean_absolute_difference_in_changes_between_members_as_percent_of_their_mean_size": 82.5}, "HSE06 against r²SCAN+rVV10": {"on_each_member's_sign": {"agree": 3, "disagree": 0}, "on_each_pair's_order": {"agree": 3, "disagree": 0}, "mean_difference": 1.06, "mean_absolute_difference_as_percent_of_the_mean_size": 20.1, "mean_absolute_difference_in_changes_between_members_as_percent_of_their_mean_size": 65.9}}}, {"quantity": "the tetragonal phase's mean static permittivity", "methods_and_checks": ["DFT, for one domain at 0 K, from structures that the learned potential PET-MAD proposed. Each functional has its own relaxations. Against measurements, the static permittivity of stress-free cells in r²SCAN+rVV10 had errors of −31 to +145% (8 values) in HfO2 and its alloys and −11 to +27% (6 values) in ZrO2 and its alloys."], "members": [{"member": "Hf0.5Zr0.5O2", "note": "In every method the tetragonal cell has distorted with the cell's own period, and only 19 to 47% of the Hf and Zr that could have eight bonds keep them. That can halve its permittivity.", "r²SCAN+rVV10": 31.3, "r²SCAN": 41.8, "PBEsol": 47.9, "LDA": 31.3, "HSE06": 29.2}, {"member": "HfO2", "note": "In every method the tetragonal cell has distorted with the cell's own period, and only 9 to 44% of the Hf and Zr that could have eight bonds keep them. That can halve its permittivity.", "r²SCAN+rVV10": 33.1, "r²SCAN": 28.6, "PBEsol": 28.5, "LDA": 31.9, "HSE06": 26.2}, {"member": "ZrO2", "note": "In every method the tetragonal cell has distorted with the cell's own period, and only 22 to 53% of the Hf and Zr that could have eight bonds keep them. That can halve its permittivity. In r²SCAN+rVV10 the tetragonal cell would deform if it were wholly free, so its permittivity is only that of a held cell. The other methods weren't tested for that.", "PBEsol": 38.6, "LDA": 46.0, "HSE06": 32.2}]}, {"quantity": "the monoclinic phase's mean static permittivity", "methods_and_checks": ["DFT, for one domain at 0 K, from structures that the learned potential PET-MAD proposed. Each functional has its own relaxations. Against measurements, the static permittivity of stress-free cells in r²SCAN+rVV10 had errors of −31 to +145% (8 values) in HfO2 and its alloys and −11 to +27% (6 values) in ZrO2 and its alloys."], "members": [{"member": "Hf0.5Zr0.5O2", "r²SCAN+rVV10": 20.2, "r²SCAN": 20.7, "PBEsol": 21.3, "LDA": 20.1, "HSE06": 19.8}, {"member": "HfO2", "r²SCAN+rVV10": 19.0, "r²SCAN": 19.5, "PBEsol": 20.1, "LDA": 19.1, "HSE06": 18.7}, {"member": "ZrO2", "r²SCAN+rVV10": 21.7, "r²SCAN": 22.3, "PBEsol": 22.8, "LDA": 21.3, "HSE06": 21.4}], "agreement": {"margin": 0.2, "all methods": {"on_each_member's_sign": {"agree": 3, "disagree": 0}, "on_each_pair's_order": {"agree": 3, "disagree": 0}}, "r²SCAN against r²SCAN+rVV10": {"on_each_member's_sign": {"agree": 3, "disagree": 0}, "on_each_pair's_order": {"agree": 3, "disagree": 0}, "mean_difference": 0.533, "mean_absolute_difference_as_percent_of_the_mean_size": 2.6, "mean_absolute_difference_in_changes_between_members_as_percent_of_their_mean_size": 3.7}, "PBEsol against r²SCAN+rVV10": {"on_each_member's_sign": {"agree": 3, "disagree": 0}, "on_each_pair's_order": {"agree": 3, "disagree": 0}, "mean_difference": 1.1, "mean_absolute_difference_as_percent_of_the_mean_size": 5.4, "mean_absolute_difference_in_changes_between_members_as_percent_of_their_mean_size": 0.0}, "LDA against r²SCAN+rVV10": {"on_each_member's_sign": {"agree": 3, "disagree": 0}, "on_each_pair's_order": {"agree": 3, "disagree": 0}, "mean_difference": -0.133, "mean_absolute_difference_as_percent_of_the_mean_size": 1.0, "mean_absolute_difference_in_changes_between_members_as_percent_of_their_mean_size": 18.5}, "HSE06 against r²SCAN+rVV10": {"on_each_member's_sign": {"agree": 3, "disagree": 0}, "on_each_pair's_order": {"agree": 3, "disagree": 0}, "mean_difference": -0.333, "mean_absolute_difference_as_percent_of_the_mean_size": 1.6, "mean_absolute_difference_in_changes_between_members_as_percent_of_their_mean_size": 3.7}}}]}